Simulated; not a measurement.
{"formula": "Li2ZnSnS4", "space_group": "Pc", "property": "Raman spectrum", "method": {"name": "harmonic modes at Γ, from force constants, Born charges and Raman tensors by perturbation theory in r²SCAN, with Placzek's formula for a powder's areas at 532 nm and 300 K, off resonance", "program": "The DFT code, with our own scripts for the modes, their symmetries and their areas", "known_error": "In our tests on 40 insulators, half of 110 measured Raman lines were met within 1.4%, and nine in ten within 7%; the line of largest area was the one that is measured strongest in 8 of 10 crystals (whose spectra we took from memory), and no efficiency was set against a measured one."}, "notes": ["Strongest means of largest area. Widths aren't calculated, and a narrow line may stand taller.", "Only a few kinds of bond are examined in naming a mode's motion, so it may also stretch others.", "The values leave out spin–orbit coupling.", "The remaining notes are on the crystal's structure and ground state.", "The gap in r²SCAN is typically 20 to 30% too narrow, by our tests."], "caution": "Some of these results are doubtful; see the notes after them.", "values": {"lines_allowed_by_symmetry": 45, "strongest_line_cm-1": 339, "strongest_line_percent_of_area": 15, "strongest_line_efficiency_1e-9_per_cm_per_sr": 310, "total_efficiency_1e-9_per_cm_per_sr": 2100, "lines": [{"frequency_cm-1": 65, "symmetry": "A″", "area_percent_of_strongest": "<1", "kinetic_energy_and_motion": "Sn 57%, S 34%"}, {"frequency_cm-1": 67, "symmetry": "A′", "area_percent_of_strongest": 8, "kinetic_energy_and_motion": "Sn 45%, S 28%, Zn 26%"}, {"frequency_cm-1": 72, "symmetry": "A″", "area_percent_of_strongest": 10, "kinetic_energy_and_motion": "Zn 41%, S 37%, Sn 18%"}, {"frequency_cm-1": 82, "symmetry": "A″", "area_percent_of_strongest": 3, "kinetic_energy_and_motion": "Sn 40%, Zn 34%, S 25%"}, {"frequency_cm-1": 101, "symmetry": "A′", "area_percent_of_strongest": 2, "kinetic_energy_and_motion": "Zn 41%, S 30%, Sn 25%"}, {"frequency_cm-1": 105, "symmetry": "A″", "area_percent_of_strongest": 4, "kinetic_energy_and_motion": "Zn 43%, S 34%, Sn 18%"}, {"frequency_cm-1": 106, "symmetry": "A′", "area_percent_of_strongest": 5, "kinetic_energy_and_motion": "Zn 37%, S 33%, Sn 25%"}, {"frequency_cm-1": 118, "symmetry": "A′", "area_percent_of_strongest": 19, "kinetic_energy_and_motion": "S 73%"}, {"frequency_cm-1": 120, "symmetry": "A′", "area_percent_of_strongest": 12, "kinetic_energy_and_motion": "Zn 52%, Sn 24%, S 21%"}, {"frequency_cm-1": 126, "symmetry": "A″", "area_percent_of_strongest": 1, "kinetic_energy_and_motion": "S 61%, Zn 29%"}, {"frequency_cm-1": 131, "symmetry": "A″", "area_percent_of_strongest": 21, "kinetic_energy_and_motion": "S 42%, Zn 34%, Sn 16%"}, {"frequency_cm-1": 141, "symmetry": "A′", "area_percent_of_strongest": 34, "kinetic_energy_and_motion": "S 59%, Sn 21%"}, {"frequency_cm-1": 142, "symmetry": "A″", "area_percent_of_strongest": 16, "kinetic_energy_and_motion": "S 57%, Sn 30%"}, {"frequency_cm-1": 152, "symmetry": "A′", "area_percent_of_strongest": 5, "kinetic_energy_and_motion": "S 70%"}, {"frequency_cm-1": 162, "symmetry": "A″", "area_percent_of_strongest": 6, "kinetic_energy_and_motion": "S 81%"}, {"frequency_cm-1": 175, "symmetry": "A″", "area_percent_of_strongest": "<1", "kinetic_energy_and_motion": "S 75%"}, {"frequency_cm-1": 193, "symmetry": "A′", "area_percent_of_strongest": 10, "kinetic_energy_and_motion": "S 96%"}, {"frequency_cm-1": 244, "symmetry": "A″", "area_percent_of_strongest": "<1", "kinetic_energy_and_motion": "S 75%; stretches Zn–S"}, {"frequency_cm-1": 255, "symmetry": "A′", "area_percent_of_strongest": 50, "kinetic_energy_and_motion": "S 87%; stretches Zn–S"}, {"frequency_cm-1": 256, "symmetry": "A″", "area_percent_of_strongest": 6, "kinetic_energy_and_motion": "S 68%, Zn 18%; stretches Zn–S"}, {"frequency_cm-1": 259, "symmetry": "A′", "area_percent_of_strongest": 8, "kinetic_energy_and_motion": "S 63%, Zn 24%; stretches Zn–S"}, {"frequency_cm-1": 264, "symmetry": "A′", "area_percent_of_strongest": 4, "kinetic_energy_and_motion": "S 58%, Zn 24%; stretches Zn–S"}, {"frequency_cm-1": 275, "symmetry": "A′", "area_percent_of_strongest": 17, "kinetic_energy_and_motion": "S 66%, Zn 20%; stretches Zn–S"}, {"frequency_cm-1": 277, "symmetry": "A″", "area_percent_of_strongest": 13, "kinetic_energy_and_motion": "S 71%, Zn 25%; stretches Zn–S"}, {"frequency_cm-1": 290, "symmetry": "A″", "area_percent_of_strongest": 8, "kinetic_energy_and_motion": "S 74%, Zn 19%; stretches Zn–S"}, {"frequency_cm-1": 330, "symmetry": "A″", "area_percent_of_strongest": 2, "kinetic_energy_and_motion": "S 70%, Li 27%"}, {"frequency_cm-1": 332, "symmetry": "A′", "area_percent_of_strongest": 10, "kinetic_energy_and_motion": "Li 64%, S 28%"}, {"frequency_cm-1": 337, "symmetry": "A″", "area_percent_of_strongest": 2, "kinetic_energy_and_motion": "Li 76%, S 21%"}, {"frequency_cm-1": 339, "symmetry": "A′", "area_percent_of_strongest": 100, "kinetic_energy_and_motion": "S 58%, Li 34%; stretches Sn–S"}, {"frequency_cm-1": 341, "symmetry": "A′", "area_percent_of_strongest": 81, "kinetic_energy_and_motion": "S 56%, Li 39%"}, {"frequency_cm-1": 343, "symmetry": "A′", "area_percent_of_strongest": 51, "kinetic_energy_and_motion": "Li 55%, S 41%"}, {"frequency_cm-1": 343, "symmetry": "A″", "area_percent_of_strongest": 16, "kinetic_energy_and_motion": "Li 58%, S 35%"}, {"frequency_cm-1": 345, "symmetry": "A′", "area_percent_of_strongest": 35, "kinetic_energy_and_motion": "S 61%, Li 30%; stretches Sn–S"}, {"frequency_cm-1": 349, "symmetry": "A″", "area_percent_of_strongest": 8, "kinetic_energy_and_motion": "S 60%, Li 28%; stretches Sn–S"}, {"frequency_cm-1": 351, "symmetry": "A″", "area_percent_of_strongest": 10, "kinetic_energy_and_motion": "S 74%, Sn 17%; stretches Sn–S"}, {"frequency_cm-1": 352, "symmetry": "A′", "area_percent_of_strongest": 20, "kinetic_energy_and_motion": "S 61%, Li 30%; stretches Sn–S"}, {"frequency_cm-1": 354, "symmetry": "A″", "area_percent_of_strongest": 13, "kinetic_energy_and_motion": "Li 50%, S 45%"}, {"frequency_cm-1": 354, "symmetry": "A′", "area_percent_of_strongest": 27, "kinetic_energy_and_motion": "S 60%, Li 32%; stretches Sn–S"}, {"frequency_cm-1": 358, "symmetry": "A″", "area_percent_of_strongest": 8, "kinetic_energy_and_motion": "Li 80%, S 19%"}, {"frequency_cm-1": 359, "symmetry": "A′", "area_percent_of_strongest": 8, "kinetic_energy_and_motion": "Li 58%, S 38%"}, {"frequency_cm-1": 367, "symmetry": "A″", "area_percent_of_strongest": 1, "kinetic_energy_and_motion": "S 51%, Li 37%; stretches Sn–S"}, {"frequency_cm-1": 368, "symmetry": "A′", "area_percent_of_strongest": 2, "kinetic_energy_and_motion": "Li 79%, S 21%"}, {"frequency_cm-1": 369, "symmetry": "A″", "area_percent_of_strongest": 2, "kinetic_energy_and_motion": "Li 76%, S 23%"}, {"frequency_cm-1": 374, "symmetry": "A′", "area_percent_of_strongest": 4, "kinetic_energy_and_motion": "Li 83%, S 16%"}, {"frequency_cm-1": 390, "symmetry": "A″", "area_percent_of_strongest": "<1", "kinetic_energy_and_motion": "Li 69%, S 30%"}], "optical_modes_by_where_symmetry_allows_them": {"Raman and infrared": "22A′ + 23A″"}, "mean_electronic_permittivity": 4.64}, "structure": {"cell": {"a": 6.393, "b": 6.734, "c": 10.211, "beta": 128.72}, "sites": [["Li", "2a", 0, 0.1633, 0], ["Li", "2a", 0.253, 0.3346, 0.7535], ["Zn", "2a", 0.7475, 0.3263, 0.2506], ["Sn", "2a", 0.4989, 0.1724, 0.5024], ["S", "2a", 0.116, 0.1799, 0.4964], ["S", "2a", 0.3832, 0.3271, 0.2529], ["S", "2a", 0.6262, 0.1657, 0.0087], ["S", "2a", 0.866, 0.3446, 0.7487]], "relaxed_in": "r²SCAN", "starting_structure": "a calculated one from the Materials Project"}, "ground_state": {"method": "r²SCAN", "program": "dft", "energy_above_hull_meV_per_atom": 0, "magnetic_order": "none"}, "notes_on_the_results": {"notes": ["The line at 341 cm⁻¹ is 81% as strong as the strongest, so a small error could make them change places.", "In the vibration at 339 cm⁻¹, with the largest move of an atom taken as 0.1 Å, the first-order changes of length include −0.01 to +0.04 Å for Zn–S (2.33 to 2.35 Å long), −0.06 to +0.02 Å for Sn–S (2.40 to 2.41 Å long) and −0.07 to +0.08 Å for Li–S (2.42 to 2.46 Å long, and changing most at 2.44).", "For the three strongest lines, the sites with at least 15% of the kinetic energy are: S3 (30%), Li1 (26%) and S1 (23%) in the A′ line at 339 cm⁻¹; Li1 (35%), S1 (27%) and S2 (23%) in the A′ line at 341 cm⁻¹; Li2 (48%) and S4 (21%) in the A′ line at 343 cm⁻¹. An element's sites are numbered in the structure's order.", "With a least direct gap of only 2.73 eV in r²SCAN, the Raman strengths are rough, and in our test a gap of 1.2 eV gave ZnO the wrong strongest line. They grow fast as a gap narrows, so any error in the gap shows in them, and a laser of 2.33 eV that is near the real gap, or above it, gives other strengths, by resonance.", "Polar modes are given at their transverse frequencies, with only the Raman area that is scattered within about 15 cm⁻¹ of those. Their longitudinal and oblique waves scatter at other frequencies, up to 421 cm⁻¹, and are left out of the lines, the total and the shares.", "A separate calculation of its harmonic spectrum, by frozen waves, found no imaginary mode at its own wavevectors."]}, "run_times": {"this_property": ["r²SCAN DFPT Γ-point phonons, permittivity and Born charges with their ground state (16 atoms, 48 k-points, further k-points of its own for the field's response): 5 s on one H100 GPU.", "r²SCAN DFPT Raman tensors and χ⁽²⁾ with their ground state (16 atoms, 48 k-points, further k-points of its own for the field's response): 5.2 min on 16 vCPUs (Intel Xeon).", "Together these used 83 vCPU-minutes and 5 s of an H100."]}}